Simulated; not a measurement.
{"formula": "Sr2Ir2InSi", "space_group": "P4mm", "property": "orbital make-up of the electronic states", "method": {"name": "r²SCAN, with Löwdin's projections of the states", "program": "our DFT code", "known_error": "In our tests on 61 crystals, our DFT code and VASP agreed within 0.05 eV on a centre and 1 point on a share nine times in ten, but another choice of orbitals often changes a share by 10 to 60% of itself, and typically moves a centre by 0.1 eV, or by 0.3 for an early metal's d and 0.7 for a metal's p."}, "notes": ["Our DFT code projects the states on free atoms' orbitals, made orthogonal by Löwdin's method, and our own script averages over energy, so counts and shares are approximate.", "A shell's centre is the mean energy of the middle 80% of its filled states, over all its element's atoms, and its marks are the means around their 10% and 90% points. Its count includes its share of the bonds, so a formally empty shell has one too.", "Energies are from the Fermi level, and states are counted down to −12 eV, or −17 for In 5s, In 5p and Si 3p. A shell may have gaps between its marks, so its centre is a mean and needn't be a level. Weight in a distant band can pull a mark far out, and the centre too.", "Densities of states are of both spins, and are converged to about 5%, except beside narrow peaks and in dips. Those at the Fermi level are averaged over about 0.1 eV, so beside a steep edge they take in its tail.", "The rest of the states lies in shells that aren't named, such as most elements' outer s, or in no orbital, as between the atoms. Most metals' empty p shells aren't projected on, so their neighbours' counts and shares take in part of that weight.", "The empty d shell of Sr is projected on for the shares, and not for the counts.", "The d shell of Sr is wide enough to take in part of the neighbours' states, so its weight at the Fermi level can be too high.", "These states are calculated without spin–orbit coupling, which would split In 5p and Ir 5d."], "structure": {"cell": {"a": 4.348, "c": 7.723}, "sites": [["Sr", "1a", 0, 0, 0], ["Sr", "1b", 0.5, 0.5, 0.3716], ["Ir", "2c", 0.5, 0, 0.7032], ["In", "1a", 0, 0, 0.4921], ["Si", "1b", 0.5, 0.5, 0.8351]], "relaxed_in": "r²SCAN", "starting_structure": "a calculated one from the Open Quantum Materials Database"}, "values": {"filled_shells": {"Ir 5d": {"electrons_per_atom": 8.2, "centre_eV": -2.94, "lower_mark_eV": -5.1, "upper_mark_eV": -1.4}, "In 5s": {"electrons_per_atom": 1.4, "centre_eV": -6.05, "lower_mark_eV": -7.2, "upper_mark_eV": -1.9}, "In 5p": {"electrons_per_atom": 2.7, "centre_eV": -2.49, "lower_mark_eV": -4.8, "upper_mark_eV": -0.6}, "Si 3p": {"electrons_per_atom": 3.1, "centre_eV": -3.6, "lower_mark_eV": -5.7, "upper_mark_eV": -0.9}}, "states_at_the_fermi_level_per_eV_per_atom": 0.46, "mean_states_per_eV_per_atom_in_ranges_from_the_fermi_level": {"−1.5 to 0 eV": 0.48, "−0.3 to 0 eV": 0.41, "0 to 0.3 eV": 0.51, "0 to 1.5 eV": 0.67}, "shares_at_the_fermi_level_percent": {"Sr 4d": 42, "Ir 5d": 20, "In 5p": 14, "Si 3p": 10, "In 5s": 1, "the rest": 12}, "states_at_the_fermi_level_per_eV_per_atom_of_its_element": {"Sr 4d": 0.58, "Ir 5d": 0.28, "In 5s": 0.022, "In 5p": 0.39, "Si 3p": 0.28}}, "ground_state": {"method": "r²SCAN", "program": "our DFT code", "energy_above_hull_meV_per_atom": 71, "magnetic_order": "none"}, "notes_on_the_results": {"notes": ["Within 1.5 eV of the Fermi level the density of states, per eV and atom and averaged over about 0.1 eV, is highest (1.21) at −1.30 eV. It stays above half of that from −2.93 to −1.12 eV, which reaches beyond those 1.5 eV. Within 1.5 eV of the Fermi level it is lowest (0.13) at −0.60 eV."]}, "run_times": {"this_property": ["Our DFT code, r²SCAN single point with density of states, 2 runs (6 atoms, 320 k-points, 2,025-point k-mesh for the density of states): 64 to 69 s each on 4 vCPUs (AMD EPYC).", "Of these, the runs added for the analysis of the shells (methods run: r²SCAN) used 4.6 vCPU-minutes.", "Of these, the runs added for the analysis of the Fermi level (methods run: r²SCAN) used 4.3 vCPU-minutes.", "A calculation may also rest on runs that weren't added for it."]}}